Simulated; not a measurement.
{"formula": "SrLaZn10", "space_group": "Pmmm", "property": "surface energy and work function", "of": {"face": "(0 0 1)", "termination": "half a plane of SrZn, with Zn at 1.55 Å beneath it as cut"}, "method": {"name": "r²SCAN on a slab", "program": "dft", "known_error": "In our r²SCAN tests, work functions were 0.2 eV too low on average and up to 0.7 (37 faces of 16 crystals), and five elements' mean surface energies within 21% of measurement; compounds' are untested."}, "notes": ["The surface stress is rough: in our test on one face of a metal, it went from 0.8 to 1.9 N/m with the mesh and the thickness.", "The cut leaves half of one plane on each side, and a face that ends in a whole plane can have very different values.", "The cut breaks 39.2 Sr–Zn (3.12 to 3.48 Å) and 21.8 Zn–Zn (2.61 to 3.10 Å) bonds per nm², for the two new faces together.", "The slab is bare and stoichiometric. A learned potential (PET-OMat) chose its cut and starting positions, from which r²SCAN relaxed it. A reconstruction may have been missed, and no other thickness was tried."], "structure": {"cell": {"a": 4.202, "b": 5.459, "c": 9.427}, "sites": [["Sr", "1a", 0, 0, 0], ["La", "1g", 0, 0.5, 0.5], ["Zn", "1d", 0.5, 0, 0.5], ["Zn", "1f", 0.5, 0.5, 0], ["Zn", "2q", 0, 0, 0.3311], ["Zn", "2r", 0, 0.5, 0.1643], ["Zn", "4v", 0.5, 0.2544, 0.2554]], "relaxed_in": "r²SCAN", "starting_structure": "a calculated one from the Alexandria database", "slab": {"atoms": 48, "thickness_A": 18.9, "surface_cell": {"a": 6.89, "b": 6.89, "gamma": 75.2}}}, "values": {"surface_energy_J_per_m2": 1.0, "work_function_eV": 2.59, "tensile_surface_stress_averaged_over_directions_N_per_m": 1.2, "outer_atoms_move_out_from_slab_middle_A": {"Sr": -0.08, "Zn": -0.27}}, "ground_state": {"method": "r²SCAN", "program": "dft", "energy_above_hull_meV_per_atom": 10, "magnetic_order": "none"}, "notes_on_the_results": {"notes": ["Another cut of this face gives 0.94 J/m², as the mean of its two sides."]}, "run_times": {"this_property": ["The learned potential PET-OMat, first guess at the structure, which DFT may not use (12 atoms): 15 s on 4 vCPUs (AMD EPYC).", "The learned potential PET-OMat, screening and relaxations of candidate slabs, 3 runs (at most 112 atoms): from 59 s (1 face) to 4.7 min (13 faces) on 16 vCPUs (AMD EPYC), summing to 6.7 min.", "r²SCAN relaxation in a fixed cell, 6 runs (cell with vacuum): from 35 s (24 atoms, 36 k-points, 5 steps) to 97 s (36 atoms, 36 k-points, 7 steps) on 16 vCPUs (AMD EPYC), summing to 6.5 min.", "r²SCAN single point, 11 runs: from 17 s (12 atoms, 910 k-points) to 78 s (36 atoms, 65 k-points, cell with vacuum) on 16 vCPUs (AMD EPYC), summing to 7.7 min.", "Together these used 5.6 vCPU-hours.", "These runs were for 6 cuts of its faces together."]}}